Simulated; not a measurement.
{"formula": "Y4Mg5Co2", "space_group": "P2/m", "property": "plasma frequency and Fermi velocity", "method": {"name": "r²SCAN", "program": "The DFT code and BoltzTraP2 26.3.1", "known_error": "In our tests on 28 metals, its plasma frequencies missed the measured ones by 13% in the median and were mostly too high, most of all in the magnets Fe and FeSn, at 1.7 and 2.6 times the measured."}, "notes": ["BoltzTraP2 interpolated the bands from 2142 irreducible k-points. The sums over the Fermi surface are at 300 K, without spin–orbit coupling. The plasma frequency is Drude's, unscreened. All electrons are taken to have one mean free path λ, which isn't calculated. Correlations that make electrons heavier are left out.", "These are the figures of the magnetic order that is given, and can change much with that order.", "The remaining notes are on the crystal's structure and ground state.", "r²SCAN puts the magnetic metals Cr, Fe and Co too low in energy beside many of their compounds, so one that has been made can seem unstable, most of all where that element is among its competing phases.", "r²SCAN can give a metal moments that are too large, or that the real one lacks, and can choose the wrong order."], "structure": {"cell": {"a": 7.912, "b": 3.583, "c": 9.625, "beta": 95.11}, "sites": [["Y", "2m", 0.2879, 0, 0.5579], ["Y", "2m", 0.3337, 0, 0.1679], ["Mg", "1b", 0, 0.5, 0], ["Mg", "2n", 0.0474, 0.5, 0.3258], ["Mg", "2n", 0.3241, 0.5, 0.8586], ["Co", "2n", 0.4385, 0.5, 0.3771]], "relaxed_in": "r²SCAN", "starting_structure": "a calculated one from the Alexandria database"}, "values": {"plasma_frequency_eV": 2.46, "rms_fermi_velocity_1e5_m_per_s": 2.91, "resistivity_times_mean_free_path_1e-16_ohm_m2": 27.1, "lowest_plasma_frequency_eV": 1.71, "highest_plasma_frequency_eV": 2.81, "resistivity_times_mean_free_path_along_best_axis_1e-16_ohm_m2": 21.3, "resistivity_times_mean_free_path_along_worst_axis_1e-16_ohm_m2": 45.9}, "ground_state": {"method": "r²SCAN", "program": "dft", "energy_above_hull_meV_per_atom": 66, "magnetic_order": "antiferromagnetic"}, "notes_on_the_results": {"notes": ["The plasma frequency is 2.81 eV along b, 2.70 at 9° from the normal to the ab plane and 1.71 at 9° from a, with a root mean square of 2.46. On their own k-mesh, these sums have 0.67 states per eV and atom at the Fermi level.", "The resistivity times λ is 21.3 × 10⁻¹⁶ Ω m² along b, 23.8 at 9° from the normal to the ab plane and 45.9 at 9° from a, with a harmonic mean of 27.1."]}, "run_times": {"this_property": ["r²SCAN single point with band energies, 14 runs (22 atoms, 198 k-points, spin-polarised): from 72 s (bands at 44 k-points) to 3.1 min (bands at 428 k-points) on 16 vCPUs (AMD EPYC), summing to 31 min.", "BoltzTraP2, band interpolation and Boltzmann transport, 5 runs (22 atoms, 28 bands): from 3 s (44 irreducible k-points) to 23 s (2,142 irreducible k-points) on 4 vCPUs (Intel Xeon), summing to 39 s.", "Together these used 8.4 vCPU-hours."]}}